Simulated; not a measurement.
{"formula": "Y2ZnO4", "space_group": "C2/m", "property": "point defect", "of": {"defect": "Y on Zn's site"}, "method": {"name": "HSE06 supercell at one k-point, with the atoms held where r²SCAN left them after a search in PBEsol, and corrected for its size", "program": "VASP 6.6.1, with our DFT code for the band gap and the permittivities, and pydefect 0.10.1 for the correction"}, "notes": ["Charges from +1 to −3 were calculated, in a supercell of 70 atoms whose images lie 9.7 Å apart. There, at one mean-value k-point, away from Γ, VASP relaxed 20 defect structures with PBEsol, and then, with r²SCAN, the best at each charge that the defect held. A relaxation stops, often at its first step in the second functional, once it is predicted to gain under 4 meV more in the first or 8 meV in the second, and that gain is counted. One that runs out of steps may have up to 50 meV left. The size correction (after Kumagai and Oba) uses a static permittivity of 11 to 25 by axis.", "This Y has its usual valence at a charge of +1, so at −1 and −3 the last electrons may be trapped on the host's atoms beside it. Only the nearest neighbours are listed, so longer bonds may be left out.", "The remaining notes are on the crystal's structure and ground state.", "The gap in r²SCAN is typically 20 to 30% too narrow, by our tests."], "caution": "Some of these results are doubtful; see the notes after them.", "values": {"host_band_gap_eV": 4.63, "stable_charges": [1, -1, -3], "further_charges_may_be_stable": true, "transition_levels": [{"charges": "+1/-1", "above_valence_band_eV": 3.43, "below_conduction_band_eV": 1.2}, {"charges": "-1/-3", "above_valence_band_eV": 3.69, "below_conduction_band_eV": 0.94}]}, "structure": {"cell": {"a": 13.357, "b": 3.541, "c": 9.724, "beta": 121.08}, "sites": [["Y", "4i", 0.1132, 0, 0.4517], ["Y", "4i", 0.3433, 0, 0.1874], ["Zn", "4i", 0.349, 0, 0.7898], ["O", "4i", 0.0809, 0, 0.6544], ["O", "4i", 0.2548, 0, 0.3677], ["O", "4i", 0.298, 0, 0.9326], ["O", "4i", 0.4546, 0, 0.7211]], "relaxed_in": "r²SCAN", "starting_structure": "a guess, made by putting other elements into another crystal's structure, and relaxing or resizing it with learned potentials"}, "ground_state": {"method": "r²SCAN", "program": "our DFT code", "energy_above_hull_meV_per_atom": 63, "magnetic_order": "none"}, "notes_on_the_results": {"notes": ["VASP then ran HSE06 on five of the defect's structures and on the perfect cell, with the atoms held. Those are the states that were stable in r²SCAN or might become so, and the hybrid hasn't tested any other charge. The valence-band top is the perfect cell's highest level, moved by r²SCAN's step from its k-point to the true top, and the gap of 4.6 eV is HSE06's by our DFT code.", "As the Fermi level rises through the gap, the defect's charge goes from +1 to −1, then −3. (+1/−1) lies 3.43 eV above the valence-band top and 1.20 eV below the conduction-band bottom. It takes more than one electron at once (negative U), and there the charge 0 lies 0.27 eV higher. (−1/−3) lies 3.69 eV above the valence-band top and 0.94 eV below the conduction-band bottom. It takes more than one electron at once, but there the charge −2 lies 0.08 eV higher, so near that a negative U isn't shown.", "Counting from the valence-band top, the study from r²SCAN's energies, in the same gap, has (+1/−1) at 3.40 eV; (−1/−2) at 3.44 eV; (−2/−3) at 3.56 eV.", "At a charge of +1, it has 4 O at 2.07 to 2.38 Å, where Zn had 3 O at 1.83 to 2.28 Å, and lies 1.3 Å off the site, and one O atom has moved 0.7 Å towards the defect's site. At a charge of −1, it has 4 O at 2.10 to 2.30 Å, where Zn had 4 O at 1.83 to 2.28 Å, and lies 0.5 Å off the site, and one Zn atom has moved 1.2 Å towards the defect's site. At a charge of −3, it has 4 O at 2.14 to 2.39 Å, where Zn had 3 O at 1.83 to 2.28 Å, and lies 1.4 Å off the site, and one Zn atom has moved 1.3 Å away from the defect's site.", "At a charge of −3 at least one starting structure didn't settle, or rearranged the whole cell, and is left out.", "In the study in r²SCAN, the last electron at a charge of −3 is bound hardly more deeply, if at all, than one that traps itself in the perfect crystal, which gains 0.98 eV with its self-interaction avoided. So it may belong or pass to the host, and that charge may not be stable. HSE06 often makes so wide a gap too narrow, by a few tenths of an eV or, in the widest, by over 2 eV, so levels may lie further from one edge or both than is given, and one just inside the true gap may be missed."], "on_the_method": {"known_error": "This sort of defect wasn't checked systematically, but donors' levels deeper than 0.1 eV were 0.3 eV from measured ones on average, and anion vacancies' 0.5 eV."}}, "run_times": {"this_property": ["Our DFT code, r²SCAN single point (14 atoms, 54 k-points): 9 s on 4 vCPUs (Intel Xeon).", "Our DFT code, HSE06 single point with band energies (14 atoms, 36 k-points, bands at 2 k-points): 43 s on 16 vCPUs (Intel Xeon).", "Our DFT code, r²SCAN single point with band energies (14 atoms, 108 k-points, bands at 4 k-points): 16 s on 4 vCPUs (Intel Xeon).", "Our DFT code, r²SCAN DFPT Γ-point phonons, permittivity and Born charges with their ground state (14 atoms, 54 k-points, further k-points of its own for the field's response): 34 s on 16 vCPUs (AMD EPYC).", "pydefect, finite-size charge corrections, 24 runs: 2 to 3 s each on 4 vCPUs, summing to 49 s.", "Its runs, timed or not, include those on the perfect crystal, and the semilocal search for the defect's structures."]}}